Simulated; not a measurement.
{"formula": "VCr", "space_group": "Pm-3m", "property": "magnetocrystalline anisotropy and orbital moments", "method": {"name": "r²SCAN with spin–orbit coupling, by second variation with a local stand-in for r²SCAN's exchange–correlation kernel in the spins' response", "program": "dft", "known_error": "We haven't tested its orbital moments against measurements."}, "notes": ["In the calculated order, spins are opposed in all of the Cr–V pairs at 2.55 Å and in none of the Cr–Cr pairs at 2.94 Å. The real crystal's pattern can be another.", "Orbital moments are means over a site's atoms, within atomic spheres, in second variation, and positive where parallel to the atom's spin.", "The finest k-mesh has 1,458 points, with 29 empty bands and a smearing of 0.1 eV.", "The remaining notes are on the crystal's structure and ground state.", "r²SCAN puts the magnetic metals Cr, Fe and Co too low in energy beside many of their compounds, so one that has been made can seem unstable, most of all where that element is among its competing phases.", "r²SCAN can give a metal moments that are too large, or that the real one lacks, and can choose the wrong order."], "values": {"anisotropy_constant_MJ_per_m3": null, "spin_magnetisation_T": 0.32, "orbital_moments_μB": {"spins along a": {"V": -0.011, "Cr": -0.011}}}, "structure": {"cell": {"a": 2.943}, "sites": [["V", "1a", 0, 0, 0], ["Cr", "1b", 0.5, 0.5, 0.5]], "relaxed_in": "r²SCAN", "starting_structure": "a calculated one from the Open Quantum Materials Database"}, "ground_state": {"method": "r²SCAN", "program": "dft", "energy_above_hull_meV_per_atom": 29, "magnetic_order": "ferrimagnetic"}, "notes_on_the_results": {"notes": ["Spin–orbit coupling is added to the collinear state by second variation. In r²SCAN the spin moments within atomic spheres are V −0.96, Cr 1.69 μB.", "The crystal and its order are cubic, so to second order in the coupling no direction is favoured. The fourth-order constant that is left isn't calculated. In a metal it is usually some hundredths of a MJ/m³, but can be much more where an atom has a large orbital moment."]}, "run_times": {"this_property": ["r²SCAN single point with force-theorem magnetic anisotropy (2 atoms, 1,458 k-points, spin-polarised): 9 s on 4 vCPUs (Intel Xeon)."]}}